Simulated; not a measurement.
{"formula": "YVFe2", "space_group": "P4/mmm", "property": "magnetic ground state among collinear orders", "method": {"name": "r²SCAN", "program": "dft", "known_error": "On metals of V to Ni other than oxides and halides in our tests, it told rightly whether a magnet has a net moment or is an antiferromagnet in 82 of 96, made strong magnets' net moments 14% too large on average, and gave moments to 13 of 22 that have no magnetic order. Its competing phases and elements may have used any of our builds. Put on one zero, their energies agreed within 0.13 meV per atom in nine of ten, but about one magnetic run in fifty ended in another state."}, "notes": ["The moments are spins alone, and a site's is that within a sphere whose radius is about 0.4 of its atom's shortest bond.", "Moments that are too large can reverse the polarisation's sign, as they do in iron.", "r²SCAN puts the magnetic metals Cr, Fe and Co too low in energy beside many of their compounds, so one that has been made can seem unstable, most of all where that element is among its competing phases.", "In our tests r²SCAN made most magnetic metals' net moments too large, a few by over half. A weak moment can be several times too large, and even a large one may not be real."], "caution": "Some of these results are doubtful; see the notes after them.", "structure": {"cell": {"a": 3.103, "c": 6.812}, "sites": [["Y", "1a", 0, 0, 0], ["V", "1b", 0, 0, 0.5], ["Fe", "2h", 0.5, 0.5, 0.3106]], "relaxed_in": "r²SCAN", "starting_structure": "a guess, made by putting other elements into a known structure and scaling its cell"}, "values": {"magnetic_order": "ferrimagnetic", "kind_of_order_is_decided_in_this_method": true, "net_moment_μB_per_formula_unit": 2.68, "magnetisation_T": 0.48, "site_moments_μB": {"Y": -0.32, "V": -1.54, "Fe": 2.62}, "spin_polarisation_at_fermi_level_percent": -45, "list_of_orders": [{"order": "the ground state's order (spins opposed in all of the Fe–V pairs at 2.55 Å, none of the Fe–Fe pairs at 2.58 Å, none at 3.11 Å and none at 4.23 Å)", "energy_meV_per_magnetic_atom": 0}, {"order": "spins opposed in all of the Fe–V pairs at 2.55 Å, none of the Fe–Fe pairs at 2.58 Å, none at 3.11 Å and all at 4.23 Å", "energy_meV_per_magnetic_atom": 8.6}, {"order": "spins opposed in none of the Fe–Fe pairs at 2.58 Å, half at 3.11 Å and none at 4.23 Å (no moment on V)", "energy_meV_per_magnetic_atom": 98}]}, "ground_state": {"method": "r²SCAN", "program": "dft", "energy_above_hull_meV_per_atom": 265}, "notes_on_the_results": {"notes": ["By their coarse meshes of k-points, the list's energies can be several meV off.", "The polarisation is averaged over about 0.1 eV, and is negative since it favours the minority spin.", "Spins are opposed in all of the Fe–V pairs at 2.55 Å and in none of the Fe–Fe pairs at 2.58 Å.", "This is the lowest state found from 14 collinear starts. The list's distances and energies, per V or Fe atom, are from rougher runs with fewer k-points, on the structure relaxed from parallel spins. Some spins of a parallel start turned over by themselves, so there is no relaxed parallel state to compare with. The list leaves out further states, from +113 up."]}}